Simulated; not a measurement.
{"formula": "Ta2CTe2", "space_group": "P-3m1", "property": "band gap", "method": {"name": "HSE06, without phonons or spin–orbit coupling, but for the values that name the coupling", "program": "dft", "known_error": "In our tests HSE06 closed several narrow gaps, of up to 0.3 eV, and an optical one of 0.75 eV. A zero can also be false where the real crystal has a lower symmetry."}, "notes": ["The calculation keeps the crystal's symmetry, so it could miss a gap that needs orbitals or charges to order, or atoms to pair."], "structure": {"cell": {"a": 3.419, "c": 9.741}, "sites": [["Ta", "2d", "1/3", "2/3", 0.1127], ["C", "1a", 0, 0, 0], ["Te", "2d", "1/3", "2/3", 0.6815]], "relaxed_in": "r²SCAN+rVV10", "starting_structure": "a calculated one from the Open Quantum Materials Database"}, "values": {"band_gap_eV": 0.0, "band_gap_with_spin_orbit_eV": 0.0}, "ground_state": {"method": "r²SCAN+rVV10", "program": "dft", "energy_above_hull_meV_per_atom": 0, "band_gap_eV": 0.0, "band_gap_with_spin_orbit_eV": 0.0, "magnetic_order": "none"}, "notes_on_the_results": {"notes": ["When HSE06 is made self-consistent with spin–orbit coupling, any gap is still under 0.05 eV."]}, "run_times": {"this_property": ["HSE06 single point with band energies (5 atoms, 192 k-points, bands at 6 k-points): 62 s on 16 vCPUs (AMD EPYC).", "HSE06 single point (5 atoms, 192 k-points): 16 s on 16 vCPUs (AMD EPYC).", "HSE06+SOC single point with band energies (5 atoms, 192 k-points, bands at 3 k-points): 2.6 min on 16 vCPUs (AMD EPYC).", "Together these used 63 vCPU-minutes."]}}